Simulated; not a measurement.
{"series": "Wet etching by water, with 4 further water molecules: Si(OH)₃ bound to another Si through O", "what_changes": "the group that leaves", "about": "These values are gathered from the members' own records, and the series may have further members that aren't given here. A pair of members is compared in the methods that have both. The methods disagree on it if two put it in opposite orders, each by more than any stated margin, and it's otherwise too close to tell if one is within that margin. Signs are counted likewise. A percentage is null where the mean size is within the margin. Agreement between methods doesn't show that they're right.", "quantities": [{"quantity": "the free-energy barrier at 25 °C, in kJ/mol, as the largest rise from the separate reactants, their complex or an intermediate", "methods_and_checks": ["Each cluster is a free molecule, whose name gives the bond that breaks after a dash, or as atoms 1 and 2 of its SMILES, and one step's rate isn't a film's etch rate. The functionals' values are def2-TZVPD single points by PySCF 2.15.1, in SMD water unless another continuum is named, on B3LYP-D4's structures, which a learned potential proposed, and with B3LYP-D4's vibrations. Any CCSD(T) is Psi4 1.11's DLPNO, with MP2's correction to the basis limit and ωB97M-V's solvation. The separate reactants are the cluster alone, and the etchant with its waters, each at 1 mol/L but for water, which is pure. Every method's barrier is along the path whose top is the lowest found by ωB97M-V, though it may start from a minimum beside that path, and every method's highest free energy is on that same path, which needn't be the lowest by the other methods. These calculations missed their check against measurements. ωB97M-V's barriers are 13 kJ/mol (17%) off on average for molecules in water, and order 49 of 53 clearly different pairs rightly, but its differences are about as far off as the measured ones are large. Against films' etch rates it's 27 kJ/mol (30%) off for Si, Ge and their compounds, and 44 (54%) too low for metals' oxides. It orders only 24 of 35 clear pairs of films rightly, and wrongly makes nitride faster than silica in dilute HF, and Ge slower than Si in H₂O₂."], "members": [{"member": "Si(OH)₃–OSiH₃", "note": "Associative.", "ωB97M-V": 85.3, "PBE0-D3(BJ)": 80.2, "r²SCAN-D4": 69.5, "LC-ωPBE-D3(BJ)": 83.2, "ωB97M-V in C-PCM": 99.0}, {"member": "Si(OH)₃–OSi(OH)₃", "note": "Associative.", "ωB97M-V": 78.0, "PBE0-D3(BJ)": 78.9, "r²SCAN-D4": 72.4, "LC-ωPBE-D3(BJ)": 78.5, "ωB97M-V in C-PCM": 89.0}], "agreement": {"margin": 4.0, "all methods": {"on_each_member's_sign": {"agree": 2, "disagree": 0}, "on_each_pair's_order": {"agree": 0, "disagree": 0, "too_close_to_tell": 1}}, "PBE0-D3(BJ) against ωB97M-V": {"on_each_member's_sign": {"agree": 2, "disagree": 0}, "on_each_pair's_order": {"agree": 0, "disagree": 0, "too_close_to_tell": 1}, "mean_difference": -2.1, "mean_absolute_difference_as_percent_of_the_mean_size": 3.7, "mean_absolute_difference_in_changes_between_members_as_percent_of_their_mean_size": 82.2}, "r²SCAN-D4 against ωB97M-V": {"on_each_member's_sign": {"agree": 2, "disagree": 0}, "on_each_pair's_order": {"agree": 0, "disagree": 0, "too_close_to_tell": 1}, "mean_difference": -10.7, "mean_absolute_difference_as_percent_of_the_mean_size": 13.1, "mean_absolute_difference_in_changes_between_members_as_percent_of_their_mean_size": 139.7}, "LC-ωPBE-D3(BJ) against ωB97M-V": {"on_each_member's_sign": {"agree": 2, "disagree": 0}, "on_each_pair's_order": {"agree": 1, "disagree": 0}, "mean_difference": -0.8, "mean_absolute_difference_as_percent_of_the_mean_size": 1.6, "mean_absolute_difference_in_changes_between_members_as_percent_of_their_mean_size": 35.6}, "ωB97M-V in C-PCM against ωB97M-V": {"on_each_member's_sign": {"agree": 2, "disagree": 0}, "on_each_pair's_order": {"agree": 1, "disagree": 0}, "mean_difference": 12.4, "mean_absolute_difference_as_percent_of_the_mean_size": 15.1, "mean_absolute_difference_in_changes_between_members_as_percent_of_their_mean_size": 37.0}}}, {"quantity": "the path's highest free energy above the separate reactants at 25 °C, in kJ/mol", "methods_and_checks": ["Each cluster is a free molecule, whose name gives the bond that breaks after a dash, or as atoms 1 and 2 of its SMILES, and one step's rate isn't a film's etch rate. The functionals' values are def2-TZVPD single points by PySCF 2.15.1, in SMD water unless another continuum is named, on B3LYP-D4's structures, which a learned potential proposed, and with B3LYP-D4's vibrations. Any CCSD(T) is Psi4 1.11's DLPNO, with MP2's correction to the basis limit and ωB97M-V's solvation. The separate reactants are the cluster alone, and the etchant with its waters, each at 1 mol/L but for water, which is pure. Every method's barrier is along the path whose top is the lowest found by ωB97M-V, though it may start from a minimum beside that path, and every method's highest free energy is on that same path, which needn't be the lowest by the other methods. These calculations missed their check against measurements. ωB97M-V's barriers are 13 kJ/mol (17%) off on average for molecules in water, and order 49 of 53 clearly different pairs rightly, but its differences are about as far off as the measured ones are large. Against films' etch rates it's 27 kJ/mol (30%) off for Si, Ge and their compounds, and 44 (54%) too low for metals' oxides. It orders only 24 of 35 clear pairs of films rightly, and wrongly makes nitride faster than silica in dilute HF, and Ge slower than Si in H₂O₂."], "members": [{"member": "Si(OH)₃–OSiH₃", "ωB97M-V": 85.3, "PBE0-D3(BJ)": 80.2, "r²SCAN-D4": 69.5, "LC-ωPBE-D3(BJ)": 83.2, "ωB97M-V in C-PCM": 99.0}, {"member": "Si(OH)₃–OSi(OH)₃", "ωB97M-V": 78.0, "PBE0-D3(BJ)": 73.4, "r²SCAN-D4": 63.9, "LC-ωPBE-D3(BJ)": 78.5, "ωB97M-V in C-PCM": 89.0}], "agreement": {"margin": 4.0, "all methods": {"on_each_member's_sign": {"agree": 2, "disagree": 0}, "on_each_pair's_order": {"agree": 1, "disagree": 0}}, "PBE0-D3(BJ) against ωB97M-V": {"on_each_member's_sign": {"agree": 2, "disagree": 0}, "on_each_pair's_order": {"agree": 1, "disagree": 0}, "mean_difference": -4.85, "mean_absolute_difference_as_percent_of_the_mean_size": 5.9, "mean_absolute_difference_in_changes_between_members_as_percent_of_their_mean_size": 6.8}, "r²SCAN-D4 against ωB97M-V": {"on_each_member's_sign": {"agree": 2, "disagree": 0}, "on_each_pair's_order": {"agree": 1, "disagree": 0}, "mean_difference": -14.9, "mean_absolute_difference_as_percent_of_the_mean_size": 18.3, "mean_absolute_difference_in_changes_between_members_as_percent_of_their_mean_size": 23.3}, "LC-ωPBE-D3(BJ) against ωB97M-V": {"on_each_member's_sign": {"agree": 2, "disagree": 0}, "on_each_pair's_order": {"agree": 1, "disagree": 0}, "mean_difference": -0.8, "mean_absolute_difference_as_percent_of_the_mean_size": 1.6, "mean_absolute_difference_in_changes_between_members_as_percent_of_their_mean_size": 35.6}, "ωB97M-V in C-PCM against ωB97M-V": {"on_each_member's_sign": {"agree": 2, "disagree": 0}, "on_each_pair's_order": {"agree": 1, "disagree": 0}, "mean_difference": 12.4, "mean_absolute_difference_as_percent_of_the_mean_size": 15.1, "mean_absolute_difference_in_changes_between_members_as_percent_of_their_mean_size": 37.0}}}, {"quantity": "the free energy of the whole reaction with the neutral reagent, between separate molecules with no explicit water at 25 °C, in kJ/mol", "methods_and_checks": ["Each cluster is a free molecule, whose name gives the bond that breaks after a dash, or as atoms 1 and 2 of its SMILES, and one step's rate isn't a film's etch rate. The functionals' values are def2-TZVPD single points by PySCF 2.15.1, in SMD water unless another continuum is named, on B3LYP-D4's structures, which a learned potential proposed, and with B3LYP-D4's vibrations. Any CCSD(T) is Psi4 1.11's DLPNO, with MP2's correction to the basis limit and ωB97M-V's solvation. The separate reactants are the cluster alone, and the etchant with its waters, each at 1 mol/L but for water, which is pure.", "Against eight measured equilibria, ωB97M-V's net reactions are 28 kJ/mol (109%) too favourable for the four in which HF replaces a borate's OH, and 6 (47%) off on average for the rest."], "members": [{"member": "Si(OH)₃–OSiH₃", "ωB97M-V": 4.7, "PBE0-D3(BJ)": 5.0, "r²SCAN-D4": 3.9, "LC-ωPBE-D3(BJ)": 6.6, "CCSD(T)": 7.1, "ωB97M-V in C-PCM": 5.4}, {"member": "Si(OH)₃–OSi(OH)₃", "ωB97M-V": 0.0, "PBE0-D3(BJ)": 0.2, "r²SCAN-D4": -0.7, "LC-ωPBE-D3(BJ)": 1.8, "CCSD(T)": 1.7, "ωB97M-V in C-PCM": 1.0}], "agreement": {"margin": 4.0, "all methods": {"on_each_member's_sign": {"agree": 0, "disagree": 0, "too_close_to_tell": 2}, "on_each_pair's_order": {"agree": 1, "disagree": 0}}, "PBE0-D3(BJ) against ωB97M-V": {"on_each_member's_sign": {"agree": 1, "disagree": 0, "too_close_to_tell": 1}, "on_each_pair's_order": {"agree": 1, "disagree": 0}, "mean_difference": 0.25, "mean_absolute_difference_as_percent_of_the_mean_size": null, "mean_absolute_difference_in_changes_between_members_as_percent_of_their_mean_size": 2.1}, "r²SCAN-D4 against ωB97M-V": {"on_each_member's_sign": {"agree": 0, "disagree": 0, "too_close_to_tell": 2}, "on_each_pair's_order": {"agree": 1, "disagree": 0}, "mean_difference": -0.75, "mean_absolute_difference_as_percent_of_the_mean_size": null, "mean_absolute_difference_in_changes_between_members_as_percent_of_their_mean_size": 2.1}, "LC-ωPBE-D3(BJ) against ωB97M-V": {"on_each_member's_sign": {"agree": 1, "disagree": 0, "too_close_to_tell": 1}, "on_each_pair's_order": {"agree": 1, "disagree": 0}, "mean_difference": 1.85, "mean_absolute_difference_as_percent_of_the_mean_size": null, "mean_absolute_difference_in_changes_between_members_as_percent_of_their_mean_size": 2.1}, "CCSD(T) against ωB97M-V": {"on_each_member's_sign": {"agree": 1, "disagree": 0, "too_close_to_tell": 1}, "on_each_pair's_order": {"agree": 1, "disagree": 0}, "mean_difference": 2.05, "mean_absolute_difference_as_percent_of_the_mean_size": null, "mean_absolute_difference_in_changes_between_members_as_percent_of_their_mean_size": 14.9}, "ωB97M-V in C-PCM against ωB97M-V": {"on_each_member's_sign": {"agree": 1, "disagree": 0, "too_close_to_tell": 1}, "on_each_pair's_order": {"agree": 1, "disagree": 0}, "mean_difference": 0.85, "mean_absolute_difference_as_percent_of_the_mean_size": null, "mean_absolute_difference_in_changes_between_members_as_percent_of_their_mean_size": 6.4}}}]}